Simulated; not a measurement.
{"formula": "KF", "space_group": "Fm-3m", "property": "sound speeds, the Debye temperature, and rough estimates of the thermal conductivity", "method": {"name": "Christoffel's equation for sound, starting from the crystal as relaxed in rVV10", "program": "VASP 6.6.1", "run_in": "rVV10", "by_quantity": ["Debye temperature, longitudinal speed of sound, transverse speed of sound: rVV10, from the elastic constants"], "in_general": "The elastic constants, from strained cells in the ground state's own method, give the speeds and the Debye temperature. Cahill's model gives the conductivity of a glass, and Slack's formula a rough one for the crystal, with no scattering calculated and the anharmonicity guessed from Poisson's ratio. In our test on 51 measured crystals, with r²SCAN's elastic constants, Slack's was typically off by a factor of 2.6, either way. The ground state's own program gives the stresses. Our own scripts fit the elastic constants to them, and apply the published formulas."}, "structure": {"cell": {"a": 5.312}, "sites": [["K", "4a", 0, 0, 0], ["F", "4b", 0.5, 0.5, 0.5]], "relaxed_in": "rVV10", "starting_structure": "a measured one from the Crystallography Open Database"}, "values": {"longitudinal_sound_speed_of_a_polycrystal_in_km/s": 4.91, "shear_sound_speed_of_a_polycrystal_in_km/s": 2.71, "Debye_mean_of_the_sound_speeds_in_km/s": 2.95, "highest_sound_speed_in_any_direction_in_km/s": 5.65, "lowest_sound_speed_in_any_direction_in_km/s": 2.21, "acoustic_impedance_of_a_polycrystal_in_MRayl": 12.6, "Debye_temperature_from_the_elastic_constants_in_K": 331, "least_lattice_thermal_conductivity_at_300_K_by_Cahill's_model_in_W/(m_K)": 0.75, "lattice_thermal_conductivity_at_300_K_by_Slack's_formula_in_W/(m_K)": 6.7}, "notes_on_the_results": {"notes": ["Sound, from the elastic constants by VASP's rVV10: in a polycrystal 4.91 km/s lengthwise and 2.71 in shear, from a bulk modulus of 36.8 GPa, a shear modulus of 19.0 GPa and a density of 2.57 g/cm³. Its acoustic impedance is 12.6 MRayl.", "The three waves' speeds in km/s are 5.65, 2.21 and 2.21 along a. Over all directions they range from 2.21 to 5.65.", "Debye temperature: 331 K, from a mean speed of 2.95 km/s, which is over the single crystal's directions and weights the slowest waves most.", "Cahill's model gives 0.75 W/(m K) at 300 K for the conductivity that its lattice would have as a glass, which is roughly the least that it could have.", "Slack's formula gives 6.7 W/(m K) at 300 K, for 2 atoms in the primitive cell and a Grüneisen parameter of 1.66, which is only guessed from Poisson's ratio, 0.28. No scattering of phonons was calculated."]}, "run_times": {"this_calculation": ["The learned potential PET-OMat, finite-difference Hessian to precondition DFT's relaxation, 2 runs (2 atoms): 1 s each on 4 vCPUs (AMD EPYC).", "VASP, rVV10 relaxation in a fixed cell for the elastic constants, 2 runs (2 atoms, 8×8×8 k-mesh, 1 step): 18 to 28 s each on 16 vCPUs (AMD EPYC).", "Together these used 12 vCPU-minutes."]}}